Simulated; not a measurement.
{"formula": "TlGaTe2", "space_group": "I4/mcm", "property": "sound speeds, the Debye temperature, and rough estimates of the thermal conductivity", "method": {"name": "Christoffel's equation for sound, starting from the crystal as relaxed in PBE+D3", "program": "dft", "run_in": "PBE+D3", "by_quantity": ["Debye temperature, longitudinal speed of sound, transverse speed of sound: PBE+D3, from the elastic constants"], "in_general": "The elastic constants, from strained cells in the ground state's own method, give the speeds and the Debye temperature. Cahill's model gives the conductivity of a glass, and Slack's formula a rough one for the crystal, with no scattering calculated and the anharmonicity guessed from Poisson's ratio. In our test on 51 measured crystals, with r²SCAN's elastic constants, Slack's was typically off by a factor of 2.6, either way. The ground state's own program gives the stresses. Our own scripts fit the elastic constants to them, and apply the published formulas."}, "structure": {"cell": {"a": 8.387, "c": 6.815}, "sites": [["Tl", "4a", 0, 0, 0.25], ["Ga", "4b", 0, 0.5, 0.25], ["Te", "8h", 0.1731, 0.6731, 0]], "relaxed_in": "PBE+D3", "starting_structure": "a measured one from the Crystallography Open Database"}, "values": {"longitudinal_sound_speed_of_a_polycrystal_in_km/s": 2.62, "shear_sound_speed_of_a_polycrystal_in_km/s": 1.51, "Debye_mean_of_the_sound_speeds_in_km/s": 1.66, "highest_sound_speed_in_any_direction_in_km/s": 3.04, "lowest_sound_speed_in_any_direction_in_km/s": 1.27, "acoustic_impedance_of_a_polycrystal_in_MRayl": 19.2, "Debye_temperature_from_the_elastic_constants_in_K": 160, "least_lattice_thermal_conductivity_at_300_K_by_Cahill's_model_in_W/(m_K)": 0.32, "lattice_thermal_conductivity_at_300_K_by_Slack's_formula_in_W/(m_K)": 2.0}, "notes_on_the_results": {"notes": ["Sound, from the elastic constants by the DFT code's PBE+D3: in a polycrystal 2.62 km/s lengthwise and 1.51 in shear, from a bulk modulus of 28.0 GPa, a shear modulus of 16.7 GPa and a density of 7.33 g/cm³. Its acoustic impedance is 19.2 MRayl.", "The three waves' speeds in km/s are 2.40, 1.60 and 1.42 along a; 3.04, 1.60 and 1.60 along c. Over all directions they range from 1.27 to 3.04.", "Debye temperature: 160 K, from a mean speed of 1.66 km/s, which is over the single crystal's directions and weights the slowest waves most.", "Cahill's model gives 0.32 W/(m K) at 300 K for the conductivity that its lattice would have as a glass, which is roughly the least that it could have.", "Slack's formula gives 2 W/(m K) at 300 K, for 8 atoms in the primitive cell and a Grüneisen parameter of 1.50, which is only guessed from Poisson's ratio, 0.25. No scattering of phonons was calculated."]}, "run_times": {"this_calculation": ["PBE+D3 relaxation in a fixed cell for the elastic constants, 4 runs (8 atoms, 10×10×10 k-mesh): from 34 s to 75 s (both of those: 5 steps) on 16 vCPUs, summing to 3.2 min."]}}